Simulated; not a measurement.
{"formula": "Zn4BeS5", "space_group": "I-4m2", "property": "point defect", "of": {"defect": "S vacancy", "site": ["S", "2c", 0, 0.5, 0.25]}, "method": {"name": "DD-RSH-CAM supercell at one k-point, with the atoms held where r²SCAN left them after a search in PBEsol, and corrected for its size", "program": "VASP 6.6.1, with our DFT code for the band gap and the permittivities, and pydefect 0.10.1 for the correction", "known_error": "Seven anion vacancies' levels were 0.2 eV from measured ones on average."}, "notes": ["The remaining notes are on the crystal's structure and ground state.", "The gap in r²SCAN is typically 20 to 30% too narrow, by our tests."], "caution": "Some of these results are doubtful; see the notes after them.", "structure": {"cell": {"a": 3.726, "c": 26.625}, "sites": [["Zn", "4e", 0, 0, 0.1981], ["Zn", "4e", 0, 0, 0.4057], ["Be", "2a", 0, 0, 0], ["S", "2c", 0, 0.5, 0.25], ["S", "4f", 0, 0.5, 0.042], ["S", "4f", 0, 0.5, 0.6462]], "relaxed_in": "r²SCAN", "starting_structure": "a calculated one, made by putting other elements into a structure from the Materials Project or the Crystallography Open Database and relaxing it with the learned potential PET-OMat"}, "values": {"host_band_gap_eV": 4.46, "stable_charges": [2, 0, -1, -2], "transition_levels": [{"charges": "+2/0", "above_valence_band_eV": 1.8, "below_conduction_band_eV": 2.66}, {"charges": "0/-1", "above_valence_band_eV": 3.54, "below_conduction_band_eV": 0.92}, {"charges": "-1/-2", "above_valence_band_eV": 3.77, "below_conduction_band_eV": 0.7}]}, "ground_state": {"method": "r²SCAN", "program": "our DFT code", "energy_above_hull_meV_per_atom": 22, "magnetic_order": "none"}, "notes_on_the_results": {"notes": ["Charges from +2 to −4 were calculated, in a supercell of 90 atoms whose images lie 11.2 Å apart. There, at one mean-value k-point, away from Γ, VASP relaxed 21 defect structures with PBEsol, and then, with r²SCAN, the best at each charge that the defect held. A relaxation stops, often at its first step in the second functional, once it is predicted to gain under 4 meV more in the first or 8 meV in the second, and that gain is counted. One that runs out of steps may have up to 50 meV left. The size correction (after Kumagai and Oba) uses a static permittivity of 8.2 to 8.5 by axis. Of three sites it is on the one that is lowest at a charge of +2, by 0.04 and 0.07 eV in PBEsol. Its other charges were started only there, and on another site its levels may differ.", "VASP then ran DD-RSH-CAM on seven of the defect's structures and on the perfect cell, with the atoms held. Those are the states that were stable in r²SCAN or might become so, and the hybrid hasn't tested any other charge. The valence-band top is the perfect cell's highest level, moved by r²SCAN's step from its k-point to the true top, and the gap of 4.5 eV is DD-RSH-CAM's by our DFT code. DD-RSH-CAM's share of exact exchange falls from 100% at short range to 19% at long range, which is the inverse of the crystal's electronic permittivity, and is half way between at 0.4 Å.", "As the Fermi level rises through the gap, the defect's charge goes from +2 to 0, then −1, then −2. (+2/0) lies 1.80 eV above the valence-band top and 2.66 eV below the conduction-band bottom. It takes more than one electron at once (negative U), and there the charge +1 lies 0.37 eV higher. (0/−1) lies 3.54 eV above the valence-band top and 0.92 eV below the conduction-band bottom. (−1/−2) lies 3.77 eV above the valence-band top and 0.70 eV below the conduction-band bottom.", "Counting from the valence-band top, the study from r²SCAN's energies, in HSE06's gap of 3.8 eV, has (+2/0) at 1.49 eV; (0/−1) at 2.86 eV; (−1/−2) at 3.07 eV. That puts (+2/0) 2.27 eV, (0/−1) 0.89 eV and (−1/−2) 0.69 eV below HSE06's conduction-band bottom.", "At a charge of +2, its 4 nearest Zn (at first 2.32 Å away) move about 0.55 Å outwards. At a charge of 0, its 4 nearest Zn (at first 2.32 Å away) move about 0.35 Å inwards. At a charge of −1, with one unpaired electron and 62% of the atoms' spin on four Zn, its 4 nearest Zn (at first 2.32 Å away) move about 0.45 Å inwards. At a charge of −2, its 4 nearest Zn (at first 2.32 Å away) move about 0.45 Å inwards.", "The charge −1 is stable by only 0.11 eV, which is within this method's error, so it may not be stable at all."]}, "run_times": {"this_property": ["Our DFT code, r²SCAN DFPT permittivity and Born charges with their ground state (10 atoms, 49 k-points, further k-points of its own for the field's response): 43 s on 4 vCPUs (AMD EPYC).", "Our DFT code, RPA@r²SCAN dielectric matrix at one q-point with its ground state (10 atoms, 9 k-points, 771 empty bands, 150 eV screening cutoff): 24 s on 16 vCPUs (AMD EPYC).", "Our DFT code, DD-RSH-CAM single point (10 atoms, 25 k-points): 17 s on 16 vCPUs (AMD EPYC).", "Our DFT code, DD-RSH-CAM's screened stand-in single point with band energies (10 atoms, 25 k-points, bands at 3 k-points): 89 s on 16 vCPUs (AMD EPYC).", "Our DFT code, r²SCAN single point (10 atoms, 49 k-points): 4 s on 4 vCPUs (Intel Xeon 6975P-C).", "Our DFT code, HSE06 single point with band energies (10 atoms, 25 k-points, bands at 3 k-points): 27 s on 16 vCPUs (AMD EPYC).", "Our DFT code, r²SCAN single point with band energies (10 atoms, 144 k-points, bands at 4 k-points): 11 s on 4 vCPUs (AMD EPYC).", "Our DFT code, r²SCAN DFPT Γ-point phonons, permittivity and Born charges with their ground state (10 atoms, 49 k-points, further k-points of its own for the field's response): 24 s on 16 vCPUs (AMD EPYC).", "pydefect, finite-size charge corrections, 30 runs: 2 to 3 s each on 4 vCPUs, summing to 65 s.", "Its runs, timed or not, include those on the perfect crystal, and the semilocal search for the defect's structures."]}}